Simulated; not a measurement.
{"formula": "Pd9Ag2Sn", "space_group": "P4/mmm", "property": "optical response and colour of a metal", "method": {"name": "r²SCAN", "program": "dft", "known_error": "In our tests on 21 metals, its reflectance near 633 nm missed the measured one by 4 percentage points in the median, but by 19 to 28 in copper, TiN and AuAl₂, and in an earlier test by 38 in VN."}, "notes": ["The spectrum is that of independent particles, without local fields or spin–orbit coupling. The free electrons' damping isn't calculated, but taken as 0.1 eV. The transitions between bands are smeared by 0.1 eV, and their lifetimes, which would smooth peaks and dips, are left out.", "A reflectance is a flat surface's at normal incidence, and the colour is that of its mirror reflection in daylight. They and ε are means over polarisations. The film is free-standing and has that mean ε, and the sunlight is AM1.5G. The sphere is far smaller than the wavelength, and a value for a range is a mean over photon energy.", "The lowest plasmon is taken as the first energy at which ε₁ rises through zero with an ε₂ under 2, or under 5 if that zero is sharp."], "values": {"unscreened_plasma_energy_of_free_electrons_eV": 4.06, "least_unscreened_plasma_energy_over_polarisations_eV": 3.84, "polarisation_of_plasmon_and_onset": "none, as they are those of the mean ε", "lowest_plasmon_eV": null, "interband_onset_eV": null, "reflectance_percent": {"450 nm": 58, "550 nm": 61, "633 nm": 67, "650 nm": 67}, "permittivity_at_633_nm": {"ε1": -11, "ε2": 17}, "interband_ε2": {"0.5 eV": 174, "0.75 eV": 63, "1 eV": 39, "1.25 eV": 29, "1.5 eV": 23, "2 eV": 16, "3 eV": 9.5, "5 eV": 5.3}, "plasmonic_quality_−ε1/ε2_at_633_nm": 0.66, "colour_CIELAB": {"L*": 83, "a*": 2, "b*": 4, "C*": 4}, "sunlight_absorbed_by_an_opaque_piece_percent": 31, "daylight_through_a_10_nm_film_percent": 27, "width_of_hyperbolic_range_eV": 0.0, "absorption_of_a_small_sphere_in_water_um2_per_um3": {"400 to 700 nm": 20, "700 to 1350 nm": 4.1}, "mean_interband_ε2_from_800_to_2500_nm": 53}, "structure": {"cell": {"a": 4.015, "c": 11.627}, "sites": [["Pd", "1a", 0, 0, 0], ["Pd", "2e", 0, 0.5, 0.5], ["Pd", "2g", 0, 0, 0.3338], ["Pd", "4i", 0, 0.5, 0.1658], ["Ag", "2h", 0.5, 0.5, 0.3341], ["Sn", "1c", 0.5, 0.5, 0]], "relaxed_in": "r²SCAN", "starting_structure": "a calculated one from the Alexandria database"}, "ground_state": {"method": "r²SCAN", "program": "dft", "energy_above_hull_meV_per_atom": 25, "magnetic_order": "none"}, "notes_on_the_results": {"notes": ["The free electrons' plasma energy is 4.06 eV (4.2 across c and 3.8 along c). The mean ε₁ first rises through zero at 7.27 eV, but with an ε₂ of 2.6 that is too damped to count as a plasmon. With such a loss a zero counts only if its width is under a fifth of its energy, and this one's width is more than that energy. The mean ε has no plasmon up to 24 eV.", "The mean ε₂ of the transitions between bands is already over 1 at 0.3 eV, the lowest energy that is looked at, so no onset is given.", "At 633 nm, depending on the polarisation, it reflects 65% across c and 70% along c, a contrast of 6 points by the unrounded values.", "The absorption of a small sphere of it in water has no strong, clear peak between 0.5 and 5 eV, but rises to 88 μm² per μm³ by 5 eV. The sphere's plasmon needs ε₁ near −3.5 and a small ε₂.", "From 7.22 eV to 7.30 eV, ε₁ is negative for one polarisation and positive for another. But to count as hyperbolic it has to be larger in size than ε₂ in both, and no such range is 0.05 eV wide. Within that stretch it comes nearest at 7.25 eV, where ε is −0.03 + 2.7i across c and 0.03 + 2.6i along c."]}, "run_times": {"this_property": ["r²SCAN single point with independent-particle optics (12 atoms, 324 k-points, 162-point k-mesh for the optics, 210 bands, k·p interpolation between the k-points): 5.3 min on 4 vCPUs (Intel Xeon)."]}}